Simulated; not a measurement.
{"formula": "V2Pd8Sb", "space_group": "C2/m", "property": "magnetic ground state among collinear orders", "method": {"name": "r²SCAN", "program": "dft", "known_error": "On metals of V to Ni other than oxides and halides in our tests, it told rightly whether a magnet has a net moment or is an antiferromagnet in 82 of 96, made strong magnets' net moments 14% too large on average, and gave moments to 13 of 22 that have no magnetic order. Its competing phases and elements may have used any of our builds. Put on one zero, their energies agreed within 0.13 meV per atom in nine of ten, but about one magnetic run in fifty ended in another state."}, "notes": ["The moments are spins alone, and a site's is that within a sphere whose radius is about 0.4 of its atom's shortest bond.", "A label such as Pd3 counts that element's sites, in the structure's order.", "The values with spin–orbit coupling rest on a further run, with no atom moved and the spins started along c. All the others leave it out.", "Plain r²SCAN's moments in the antiferromagnetic metals that we tested were about right where the measured ones are large, but 1 to 2 μB too high where those are about 2 μB or less. Plain r²SCAN also gives moments, small or large, to many metals that have no magnetic order."], "caution": "Some of these results are doubtful; see the notes after them.", "structure": {"cell": {"a": 14.113, "b": 3.986, "c": 6.144, "beta": 103.92}, "sites": [["V", "4i", 0.2758, 0, 0.356], ["Pd", "4i", 0.0975, 0, 0.463], ["Pd", "4i", 0.1812, 0, 0.918], ["Pd", "4i", 0.3501, 0, 0.7915], ["Pd", "4i", 0.4546, 0, 0.2672], ["Sb", "2a", 0, 0, 0]], "relaxed_in": "r²SCAN", "starting_structure": "a calculated one from the Alexandria database"}, "values": {"magnetic_order": "antiferromagnetic", "kind_of_order_is_decided_in_this_method": true, "net_moment_μB_per_formula_unit": 0.0, "site_moments_μB": {"V": [1.72, -1.72], "Pd3": [0.05, -0.05], "Pd4": [0.04, -0.04]}, "with_spin_orbit": {"sizes_of_spin_moments_μB": {"V": 1.72}}, "without_it_on_the_same_k_points": {"sizes_of_spin_moments_μB": {"V": 1.72}}, "list_of_orders": [{"order": "the ground state's order (spins opposed in half of the V–V pairs at 2.89 Å, half at 4.70 Å, all at 6.10 Å and none at 6.16 Å)", "energy_meV_per_magnetic_atom": -16.0}, {"order": "spins opposed in half of the V–V pairs at 2.89 Å, half at 4.70 Å, none at 6.10 Å and all at 6.16 Å", "energy_meV_per_magnetic_atom": -16.0}, {"order": "spins opposed in half of the V–V pairs at 2.89 Å, half at 4.70 Å, all at 6.10 Å and all at 6.16 Å", "energy_meV_per_magnetic_atom": -15.6}, {"order": "spins opposed in half of the V–V pairs at 2.89 Å, half at 4.70 Å, none at 6.10 Å and none at 6.16 Å", "energy_meV_per_magnetic_atom": -11.4}, {"order": "parallel spins", "energy_meV_per_magnetic_atom": 0}, {"order": "spins opposed in all of the V–V pairs at 2.89 Å, all at 4.70 Å, all at 6.10 Å and none at 6.16 Å", "energy_meV_per_magnetic_atom": 5.4}]}, "ground_state": {"method": "r²SCAN", "program": "dft", "energy_above_hull_meV_per_atom": 41}, "notes_on_the_results": {"notes": ["By their coarse meshes of k-points, the list's energies can be several meV off.", "Spins are opposed in half of the V–V pairs at 2.87 Å and in all at 3.99 Å. The spins form (110) layers 1.7 to 2.1 Å apart, two up and two down.", "This is the lowest state found from 13 collinear starts. The list's distances and energies, per V, are from rougher runs with fewer k-points, on the structure relaxed from parallel spins. With the two compared states relaxed and with the full k-points, this state lies 18.5 meV per V below parallel spins. The list leaves out further states, from −6.0 up.", "By our own fit to the orders' energies, the couplings compete. So a non-collinear order, which this search leaves out, may be lower.", "In its magnetic order, a distortion shifts atoms by up to 0.01 Å, which is averaged out in the structure that is given."]}}